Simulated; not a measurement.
{"formula": "TlMoHCl6", "space_group": "P1", "property": "refractive index and optical absorption", "method": {"name": "r²SCAN+U+rVV10 by independent particles, moved to HSE06's gap, without excitons, local fields, phonons or spin–orbit coupling", "program": "dft", "known_error": "We have no test on magnets, and in our tests on 54 other crystals with direct gaps over 1.2 eV, it missed the refractive index measured below the gap by 3% on average."}, "notes": ["In a magnet one shift for all transitions is crude, and those within an ion's own shell, which colour many such crystals, are missing. With Tl, spin–orbit coupling could lower the edge by anything from almost nothing to about 1.2 eV, and no value from this spectrum is corrected for that. If p, d or f levels of Tl form a band edge, spin–orbit coupling mixes them, which can brighten a weak or forbidden transition, though not one that parity forbids, and can shrink the spread between polarisations.", "Spin–orbit coupling, which is left out, may change the gap and this spectrum.", "The onsets share the error of HSE06's gap. In our one test on a magnet of a 4d or 5d metal HSE06's gap was about 2 eV wider than the measured one, and in 44 magnetic insulators of 3d metals it missed by 0.7 eV on average.", "The remaining notes are on the crystal's structure and ground state.", "r²SCAN+U+rVV10 can choose the wrong magnetic order, or give one to a crystal that really has none."], "caution": "The crystal's structure or ground state is in some doubt; see the notes after the results.", "values": {"refractive_index_at_long_wavelengths": 2.06, "electronic_permittivity": 4.23, "refractive_index_at_589_nm": 2.29, "refractive_index_at_589_nm_by_polarisation": {"at 33° from b": 1.98, "at 57° from a": 2.33, "along c": 2.53}, "birefringence_at_long_wavelengths": 0.219, "birefringence_at_589_nm": 0.555, "abbe_number": null, "onset_of_direct_absorption_at_1_per_μm_eV": 2.19, "onset_above_band_gap_eV": 0.62, "onset_of_direct_absorption_at_10_per_μm_eV": 2.41, "direct_absorption_at_589_nm_per_μm": 0.44, "efficiency_of_an_ideal_solar_cell_0.5_μm_thick_by_direct_absorption_percent": 16.2}, "structure": {"cell": {"a": 6.155, "b": 6.211, "c": 6.698, "alpha": 97.3, "beta": 100.68, "gamma": 111.15}, "sites": [["Tl", "1a", 0, 0, 0], ["Mo", "1a", 0.8778, 0.38, 0.4816], ["H", "1a", 0.8473, 0.8563, 0.4749], ["Cl", "1a", 0.1987, 0.6671, 0.7425], ["Cl", "1a", 0.0941, 0.1189, 0.4993], ["Cl", "1a", 0.6517, 0.6449, 0.4691], ["Cl", "1a", 0.5624, 0.0877, 0.2087], ["Cl", "1a", 0.6801, 0.22, 0.7283], ["Cl", "1a", 1.0589, 0.5396, 0.2209]], "relaxed_in": "r²SCAN+U+rVV10 (U = 2.7 eV on Mo)", "starting_structure": "a calculated one from the Alexandria database"}, "ground_state": {"method": "r²SCAN+U+rVV10", "program": "dft", "energy_above_hull_meV_per_atom": 71, "magnetic_order": "antiferromagnetic"}, "notes_on_the_results": {"notes": ["Every transition is moved up by 0.40 eV, which makes the least direct gap 1.78 eV, as in HSE06. The band gap in HSE06 is 1.57 eV, and without phonons nothing is absorbed between the two.", "The transition across r²SCAN+U+rVV10's least direct gap is forbidden or nearly so: its Kane energy 2|p|²/m is under 0.01 eV. The first transition at that point whose mean Kane energy is 1 eV or more lies 2.22 eV higher.", "Direct absorption that is under 1 per μm, but can still matter in a thick piece, begins at the least direct gap of 1.78 eV.", "Some polarisation reaches 1 per μm at 2.18 eV, and at 2.98 eV all of them do, a spread of 0.80 eV. The first polarisation lies at 6° from c and the last at 27° from b, 90° apart.", "Up to 9 eV, the mean ε₂, smoothed by 0.1 eV, has peaks of 2.3 at 2.5 eV, 1.9 at 3.9 eV, 3.6 at 5.4 eV and 5.0 at 6.9 eV.", "Light of 589 nm lies above the direct gap, so the index there is the real part of a complex one, which we haven't tested and which can change fast with the wavelength. The mean index doesn't rise from 656 nm to 486, where it is 2.22 and 2.19, so it has no Abbe number.", "Sunlight (AM1.5G) offers 26.4 mA/cm² above the band gap of 1.57 eV, of which a film 500 nm thick on a mirror, with no reflection at its front, absorbs 14.0 by direct transitions. With only the radiative loss of a perfect absorber with that gap, a film's efficiency would be 16.2%.", "The remaining notes are on the crystal's structure and ground state.", "The crystal's relaxation moved far from the starting structure.", "The gap in r²SCAN+U+rVV10 may be too narrow, but a U on Mo or W can also open a gap in a crystal that is really a metal."]}, "run_times": {"this_property": ["HSE06 single point with band energies, 2 runs (18 atoms, 18 k-points, bands at 7 k-points, spin-polarised): 91 s to 2.7 min each on 16 vCPUs (Intel Xeon).", "PBEsol+U single point, 2 runs (18 atoms, 8 k-points, spin-polarised): 12 to 14 s each on 4 vCPUs (Intel Xeon).", "PBEsol+U search for the lowest filling of the orbitals (18 atoms, 8 k-points, spin-polarised, light settings): 82 s on 4 vCPUs (Intel Xeon).", "r²SCAN+U+rVV10 single point with independent-particle optics (18 atoms, 90 k-points, 164 bands, k·p interpolation between the k-points, spin-polarised): 74 s on 16 vCPUs (AMD EPYC).", "r²SCAN+U+rVV10 single point with independent-particle optics (18 atoms, 90 k-points, 1 k-point for the optics, 38 empty bands, spin-polarised): 1.7 min on 16 vCPUs (Intel Xeon).", "Together these used 2.0 vCPU-hours."]}}